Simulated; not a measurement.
{"formula": "MnGa", "space_group": "P4/mmm", "property": "surface energy and work function", "of": {"face": "(1 0 0)", "termination": "half a plane of Ga, with Mn at 1.39 Å beneath it as cut"}, "method": {"name": "r²SCAN on a slab", "program": "dft", "known_error": "In our r²SCAN tests on four faces of Fe and Ni, work functions were 0.25 to 1.0 eV too low, and Fe's mean surface energy matched measurement; other magnets' are untested."}, "notes": ["The slab was started in the crystal's magnetic order, and no other was tried at the face.", "The surface stress is rough: in our test on one face of a metal, it went from 0.8 to 1.9 N/m with the mesh and the thickness.", "The moments are sizes, for each element's outermost atoms, however deep those lie. Each is within a sphere whose radius is about 0.4 of its atom's shortest bond, so a change in that bond at the face changes the value by that alone.", "The cut leaves half of one plane on each side, and a face that ends in a whole plane can have very different values.", "The cut breaks 39.4 Mn–Ga (2.68 Å), 9.8 Ga–Ga (2.78 Å) and 9.8 Mn–Mn (2.78 Å) bonds per nm², for the two new faces together.", "The slab is bare and stoichiometric. A learned potential (PET-OMat) chose its cut and starting positions, from which r²SCAN relaxed it. A reconstruction may have been missed, and no other thickness was tried.", "The remaining notes are on the crystal's structure and ground state.", "r²SCAN can give a metal moments that are too large, or that the real one lacks, and can choose the wrong order.", "r²SCAN's large moments on Mn made several metals' volumes over 5% too large in our tests."], "caution": "The crystal's structure or ground state is in some doubt; see the notes after the results.", "structure": {"cell": {"a": 2.78, "c": 3.654}, "sites": [["Mn", "1a", 0, 0, 0], ["Ga", "1d", 0.5, 0.5, 0.5]], "relaxed_in": "r²SCAN", "starting_structure": "a calculated one from the Materials Project", "slab": {"atoms": 16, "thickness_A": 11.1, "surface_cell": {"a": 2.78, "b": 7.31, "gamma": 90.0}}}, "values": {"surface_energy_J_per_m2": 1.45, "work_function_eV": 4.5, "tensile_surface_stress_averaged_over_directions_N_per_m": 0.9, "outer_atoms_move_out_from_slab_middle_A": {"Ga": -0.01}, "moment_within_spheres_of_topmost_atoms_μB": {"Mn": 3.87}, "their_moment_within_spheres_in_the_crystal_μB": {"Mn": 3.44}}, "ground_state": {"method": "r²SCAN", "program": "dft", "energy_above_hull_meV_per_atom": 0, "magnetic_order": "antiferromagnetic"}, "notes_on_the_results": {"notes": ["Another cut of this face gives 1.53 J/m², as the mean of its two sides.", "Another cut of this face gives 1.51 J/m².", "The remaining notes are on the crystal's structure and ground state.", "Against the structure on which the magnetic orders were first compared, the lowest one's relaxation strains the crystal by up to 3.6%."]}, "run_times": {"this_property": ["The learned potential PET-OMat, first guess at the structure, which DFT may not use (4 atoms): 9 s on 4 vCPUs (AMD EPYC).", "The learned potential PET-OMat, screening and relaxations of candidate slabs, 3 runs (at most 96 atoms): from 18 s (1 face) to 73 s (12 faces) on 16 vCPUs (Intel Xeon), summing to 1.9 min.", "r²SCAN relaxation in a fixed cell, 5 runs (spin-polarised, cell with vacuum): from 44 s (8 atoms, 169 k-points, 4 steps) to 2.5 min (16 atoms, 65 k-points, 5 steps) on 16 vCPUs (AMD EPYC), summing to 7.1 min.", "r²SCAN single point, 4 runs (spin-polarised, cell with vacuum): from 57 s to 87 s (both of those: 16 atoms, 160 k-points) on 16 vCPUs (AMD EPYC), summing to 4.7 min.", "r²SCAN single point, 4 runs (spin-polarised): from 48 s (4 atoms, 3,600 k-points) to 2.8 min (8 atoms, 400 k-points, cell with vacuum) on 4 vCPUs (Intel Xeon), summing to 6.1 min.", "Together these used 4.1 vCPU-hours.", "These runs were for 5 cuts of its faces together."]}}